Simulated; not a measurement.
{"formula": "Bi2FeGaO6", "space_group": "P1", "property": "magnetic ground state among collinear orders", "method": {"name": "r²SCAN+U (U = 2.5 eV on Fe)", "program": "dft", "known_error": "On oxides and halides with a U in our tests, it told rightly whether a magnet has a net moment or is an antiferromagnet in 158 of 184, missed measured ordered moments by 0.3 μB on average, and gave an order to 10 of 11 that really have none. Its competing phases and elements may have used any of our builds. Put on one zero, their energies agreed within 0.13 meV per atom in nine of ten, but about one magnetic run in fifty ended in another state."}, "notes": ["The moments are spins alone, and a site's is that within a sphere whose radius is about 0.4 of its atom's shortest bond.", "A label such as O3 counts that element's sites, in the structure's order.", "The values with spin–orbit coupling rest on a further run, with no atom moved and the spins started along c. All the others leave it out.", "In our tests on oxides, the gap in r²SCAN with a U missed measured ones by 0.5 eV on average, and was about as often too wide as too narrow.", "With spin–orbit coupling a gap in r²SCAN+U is usually too narrow, so it needn't be nearer the real one than the gap without."], "caution": "Some of these results are doubtful; see the notes after them.", "values": {"magnetic_order": "antiferromagnetic", "kind_of_order_is_decided_in_this_method": true, "net_moment_μB_per_formula_unit": 0.0, "site_moments_μB": {"Fe": [3.77, -3.77], "O3": [0.08, -0.08], "O4": [0.07, -0.07], "O6": [0.21, -0.21]}, "with_spin_orbit": {"sizes_of_spin_moments_μB": {"Fe": 3.77, "O": {"from": 0.0, "to": 0.21}}}, "without_it_on_the_same_k_points": {"sizes_of_spin_moments_μB": {"Fe": 3.77, "O": {"from": 0.0, "to": 0.21}}}, "list_of_orders": [{"order": "the ground state's order (spins opposed in all of the Fe–Fe pairs at 3.82 Å, all at 6.00 Å and all at 6.06 Å)", "energy_meV_per_magnetic_atom": -74}, {"order": "spins opposed in all of the Fe–Fe pairs at 3.82 Å, all at 6.00 Å and none at 6.06 Å", "energy_meV_per_magnetic_atom": -71}, {"order": "spins opposed in all of the Fe–Fe pairs at 3.82 Å, none at 6.00 Å and all at 6.06 Å", "energy_meV_per_magnetic_atom": -71}, {"order": "spins opposed in all of the Fe–Fe pairs at 3.82 Å, none at 6.00 Å and none at 6.06 Å", "energy_meV_per_magnetic_atom": -69}, {"order": "parallel spins", "energy_meV_per_magnetic_atom": 0}]}, "structure": {"cell": {"a": 3.812, "b": 5.996, "c": 6.049, "alpha": 75.39, "beta": 87.4, "gamma": 87.63}, "sites": [["Bi", "1a", 0, 0, 0], ["Bi", "1a", -0.0485, 0.5078, 0.5097], ["Fe", "1a", 0.5426, 0.5333, 0.0449], ["Ga", "1a", 0.5436, 0.0289, 0.5475], ["O", "1a", 0.0449, 0.0831, 0.6183], ["O", "1a", 0.0405, 0.6066, 0.1032], ["O", "1a", 0.5599, 0.3389, 0.3614], ["O", "1a", 0.5432, 0.8669, 0.8722], ["O", "1a", 0.5854, 0.8196, 0.3733], ["O", "1a", 0.592, 0.3549, 0.8374]], "relaxed_in": "r²SCAN+U (U = 2.5 eV on Fe)", "starting_structure": "a calculated one from the Materials Project"}, "ground_state": {"method": "r²SCAN+U", "program": "dft", "energy_above_hull_meV_per_atom": 20}, "notes_on_the_results": {"notes": ["By their coarse meshes of k-points, the list's energies can be several meV off.", "Spins are opposed in all of the Fe–Fe pairs at 3.81 Å. The spins form alternating (111) layers, 3.1 Å apart. The pairs that O bridges at over 140° are Fe–O–Fe at 3.81 Å (144°), all opposed.", "This is the lowest state found from ten collinear starts. The list's distances and energies, per Fe, are from rougher runs with fewer k-points, on the structure relaxed from parallel spins. With the two compared states relaxed and with the full k-points, this state lies 78 meV per Fe below parallel spins. The list leaves out further states, from −38 up."]}}